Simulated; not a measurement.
{"formula": "Ba3CaAl8", "space_group": "R3m", "property": "Bader charges", "method": {"name": "r²SCAN, with Bader's analysis of the density", "program": "our DFT code", "known_error": "In our tests on over 100 crystals, our DFT code's and VASP's mean charges of an element differed by 0.01 e in the median, and by about 0.3 e at most, in perchlorates, where our DFT code's match a calculation with all the electrons."}, "notes": ["Sites are numbered by element in the order of the structure's list, and are given only where an element's atoms differ by 0.05 e or more.", "A Bader charge is not an oxidation state: in a salt it's usually smaller, and in an alloy it also counts how the atoms share the space.", "Our own script averages the atoms' charges, and gives any maximum of the density on a bond between two like atoms of a non-metal or metalloid to those atoms.", "Electrons between the atoms, as in an electride, count as an atom's unless the density has a maximum there."], "values": {"mean_charges_e": {"Ba": 0.96, "Ca": 1.31, "Al": -0.52}, "charges_of_unlike_sites_e": {"Al1": -0.56, "Al2": -0.5, "Al3": -0.53, "Al4": -0.51}, "mean_basin_volumes_Å3": {"Ba": 26.2, "Ca": 15.6, "Al": 25.1}}, "structure": {"cell": {"a": 5.925, "c": 29.11}, "sites": [["Ba", "3a", 0, 0, 0], ["Ba", "3a", 0, 0, 0.125], ["Ba", "3a", 0, 0, 0.5], ["Ca", "3a", 0, 0, 0.6252], ["Al", "3a", 0, 0, 0.3132], ["Al", "3a", 0, 0, 0.8115], ["Al", "9b", 0.1667, 0.8333, 0.8979], ["Al", "9b", 0.1671, 0.8329, 0.3938]], "relaxed_in": "r²SCAN", "starting_structure": "a calculated one from the Alexandria database"}, "ground_state": {"method": "r²SCAN", "program": "our DFT code", "energy_above_hull_meV_per_atom": 71, "magnetic_order": "none"}, "run_times": {"this_property": ["Our DFT code, r²SCAN single point with Bader charges (12 atoms, 338 k-points): 28 s on 4 vCPUs (AMD EPYC)."]}}